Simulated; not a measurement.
{"formula": "NdScSb", "space_group": "I4/mmm", "property": "Mössbauer parameters", "of": {"nucleus": "121Sb"}, "method": {"name": "r²SCAN+rVV10", "program": "our DFT code", "known_error": "In our tests its isomer shifts missed 16 measured ones by 0.5 mm/s on average, and its quadrupole couplings missed 83 measured ones of various elements, three of them Sb's, by 10% in the median."}, "notes": ["The parameters are for atoms at rest. Velocities are for the γ ray of 37.13 keV. The coupling is eQVzz, for the ground level's tabulated quadrupole moment Q of −543 mb (Stone, IAEA, INDC(NDS)-0833, 2021).", "The hyperfine field rests on the calculated magnetic order, leaves out its orbital and dipolar parts, and isn't given as a value. At Sb in Pd₂MnSb it was 15% too large (Phys. Rev. C 13, OSTI 7362589).", "The isomer shift is against InSb, from the density at the nucleus by a straight line that is fitted to the measured shifts of 16 sites. In our tests that line put InSb itself at +0.47 mm/s, and not at zero. How well it ranks similar crystals hasn't been tested. Any hyperfine field from the 4f moments of Nd is left out.", "Spin–orbit coupling is left out, which can move the gradients at and beside Sb. In our tests it moved some heavy elements' by next to nothing, and Bi's in Bi₂Se₃ by over half.", "The gradients are those of the magnetic state, whose order, uneven filling of the orbitals or slight distortion can give a site a gradient or an asymmetry that the structure's symmetry forbids.", "The remaining notes are on the crystal's structure and ground state.", "Nd is calculated as trivalent, with its 4f electrons held in the core, so their moment and levels are left out. Its PAW file is pslibrary's, regenerated with an added f projector that was set by agreement with VASP.", "The ground state's values with spin–orbit coupling are our DFT code's without it, plus the changes that VASP finds in r²SCAN, since our DFT code can't add it with our PAW files that hold 4f electrons in the core.", "r²SCAN+rVV10 can give a metal moments that are too large, or that the real one lacks, and can choose the wrong order."], "values": {"sites": {"Sb": {"isomer_shift_mm_per_s": 1.85, "quadrupole_coupling_mm_per_s": -0.17, "Vzz_1e21_V_per_m2": 0.39, "asymmetry": 0, "Vzz_axis": "along c (towards a neighbouring Nd)", "contact_hyperfine_field_T": null}}}, "structure": {"cell": {"a": 4.453, "c": 16.477}, "sites": [["Nd", "4e", 0, 0, 0.1754], ["Sc", "4c", 0, 0.5, 0], ["Sb", "4e", 0, 0, 0.3735]], "relaxed_in": "r²SCAN+rVV10", "starting_structure": "a calculated one from the Materials Project"}, "ground_state": {"method": "r²SCAN+rVV10", "program": "our DFT code", "energy_above_hull_meV_per_atom": 0, "magnetic_order_without_4f_moments": "antiferromagnetic"}, "notes_on_the_results": {"notes": ["At Sb the calculation gives a contact hyperfine field of size 10.3 T.", "By Löwdin's projections, Sb's valence shell holds 1.52 s and 3.96 p electrons, of which the p orbital along the axis of Vzz holds 1.33 electrons, and the two across it 1.31 each on average. These counts move charge from anions to cations, so they compare only between sites with like neighbours, and to about 0.03 electron. In our tests an imbalance of under 0.2 electron followed the gradient poorly. In a few test crystals an s electron was worth about −19 mm/s of shift, and a p electron +1."]}, "run_times": {"this_property": ["Our DFT code, r²SCAN+rVV10 single point with electric field gradients, 2 runs (12 atoms, spin-polarised): 32 s (256 k-points) and 57 s (588 k-points) on 16 vCPUs (AMD EPYC).", "Our DFT code, r²SCAN+rVV10 single point (12 atoms, 256 k-points, spin-polarised): 34 s on 16 vCPUs (AMD EPYC).", "Together these used 33 vCPU-minutes."]}}